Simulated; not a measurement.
{"formula": "ZrSiS", "space_group": "P4/nmm", "property": "sound speeds, the Debye temperature, and rough estimates of the thermal conductivity", "method": {"name": "Christoffel's equation for sound, starting from the crystal as relaxed in revPBE+D3", "program": "dft", "run_in": "revPBE+D3", "by_quantity": ["Debye temperature, longitudinal speed of sound, transverse speed of sound: revPBE+D3, from the elastic constants"], "in_general": "The elastic constants, from strained cells in the ground state's own method, give the speeds and the Debye temperature. Cahill's model gives the conductivity of a glass, and Slack's formula a rough one for the crystal, with no scattering calculated and the anharmonicity guessed from Poisson's ratio. In our test on 51 measured crystals, with r²SCAN's elastic constants, Slack's was typically off by a factor of 2.6, either way. The ground state's own program gives the stresses. Our own scripts fit the elastic constants to them, and apply the published formulas."}, "structure": {"origin_choice": 2, "cell": {"a": 3.496, "c": 7.977}, "sites": [["Zr", "2c", 0.25, 0.25, 0.2705], ["Si", "2a", 0.75, 0.25, 0], ["S", "2c", 0.25, 0.25, 0.6205]], "relaxed_in": "revPBE+D3", "starting_structure": "a measured one from the Crystallography Open Database"}, "values": {"longitudinal_sound_speed_of_a_polycrystal_in_km/s": 7.42, "shear_sound_speed_of_a_polycrystal_in_km/s": 4.5, "Debye_mean_of_the_sound_speeds_in_km/s": 4.95, "highest_sound_speed_in_any_direction_in_km/s": 8.07, "lowest_sound_speed_in_any_direction_in_km/s": 4.21, "acoustic_impedance_of_a_polycrystal_in_MRayl": 38.3, "Debye_temperature_from_the_elastic_constants_in_K": 582, "least_lattice_thermal_conductivity_at_300_K_by_Cahill's_model_in_W/(m_K)": 1.16, "lattice_thermal_conductivity_at_300_K_by_Slack's_formula_in_W/(m_K)": null}, "notes_on_the_results": {"notes": ["Sound, from the elastic constants by the DFT code's revPBE+D3: in a polycrystal 7.42 km/s lengthwise and 4.50 in shear, from a bulk modulus of 145 GPa, a shear modulus of 104 GPa and a density of 5.16 g/cm³. Its acoustic impedance is 38.3 MRayl.", "The three waves' speeds in km/s are 7.39, 5.43 and 4.31 along a; 6.94, 4.31 and 4.31 along c. Over all directions they range from 4.21 to 8.07.", "Debye temperature: 582 K, from a mean speed of 4.95 km/s, which is over the single crystal's directions and weights the slowest waves most.", "Cahill's model gives 1.16 W/(m K) at 300 K for the conductivity that its lattice would have as a glass, which is roughly the least that it could have.", "In revPBE+D3 it is a metal, whose electrons carry and scatter heat, so Slack's estimate is left out."]}, "run_times": {"this_calculation": ["revPBE+D3 relaxation in a fixed cell for the elastic constants, 4 runs (6 atoms, 3,249 k-points): from 19 s (5 steps) to 34 s (4 steps) on 16 vCPUs, summing to 1.8 min."]}}